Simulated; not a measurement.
{"formula": "LiCo(CO3)2", "space_group": "R-3", "property": "magnetic ground state among collinear orders", "method": {"name": "r²SCAN+U (U = 2.3 eV on Co)", "program": "dft", "known_error": "On oxides and halides with a U in our tests, it told rightly whether a magnet has a net moment or is an antiferromagnet in 158 of 184, missed measured ordered moments by 0.3 μB on average, and gave an order to 10 of 11 that really have none. Its competing phases and elements may have used any of our builds. Put on one zero, their energies agreed within 0.13 meV per atom in nine of ten, but about one magnetic run in fifty ended in another state."}, "notes": ["In a compound of low-spin Fe, Co or Ni without moments, the gap in r²SCAN+U can be too wide as well as too narrow."], "values": {"magnetic_order": "none", "kind_of_order_is_decided_in_this_method": true, "net_moment_μB_per_formula_unit": 0.0}, "structure": {"cell": {"a": 4.493, "c": 14.623}, "sites": [["Li", "3a", 0, 0, 0], ["Co", "3b", 0, 0, 0.5], ["C", "6c", 0, 0, 0.2412], ["O", "18f", 0.0184, 0.2942, 0.2429]], "relaxed_in": "r²SCAN+U (U = 2.3 eV on Co)", "starting_structure": "a calculated one from the Materials Project"}, "ground_state": {"method": "r²SCAN+U", "program": "dft", "energy_above_hull_meV_per_atom": 4}, "notes_on_the_results": {"notes": ["The crystal's relaxation began in space group P-1 with 10 atoms in the primitive cell, and ended within 0.03 Å of the higher symmetry of space group R-3.", "This is the lowest state found from five collinear starts. With the two compared states relaxed and with the full k-points, this state lies 206 meV per Co below parallel spins. Of the final runs with clear moments, the lowest is antiferromagnetic, with moments of up to 3.0 μB, and lies 193 meV per Co above the ground state.", "A run that starts from free atoms' orbitals, with high parallel spins, ends instead in another insulating state with moments of 3.0 μB. That lies 55 meV per atom above the lowest state that a search of the orbitals finds, with both on a starting guess that a learned potential had relaxed and DFT hadn't."]}}